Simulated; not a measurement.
{"property": "energy of a planar fault", "host": "AlN", "host_structure": "wurtzite", "fault": "I1 stacking fault on (0 0 0 1)", "condition": "+2% of biaxial strain", "series": ["The I1 stacking fault on (0 0 0 1) in wurtzite AlN, by biaxial strain"], "definition": "The energy is the excess over the perfect crystal, for each unit of the fault's area. The strain lies in the fault's plane, and the crystal is free along the normal.", "method": "r²SCAN, with plane waves and PAW, in a periodic cell of 42 atoms with no vacuum, and one fault in its 52 Å. The stacking defines the structure, so none was searched for. The atoms and the cell relaxed along the normal, keeping the threefold symmetry. The plane waves faded out smoothly about a cutoff of 510 eV, with Gaussian smearing of 0.01 eV, and energies are taken to zero width. It was relaxed on 9×9×1 k-points, and its energy is on 15×15×1. The DFT code's search for lower electronic states ran on each final structure, and included magnetic ones. HSE06, PBEsol and LDA repeated it as single points on r²SCAN's structures, at 480, 480 and 480 eV. The structures were scaled by 1.002 for PBEsol and 0.994 for LDA, which brings the pure host to that functional's own volume. HSE06 took the coarser mesh, and its energies add r²SCAN's change from that to the finer one. TASK gave band edges alone. There is no spin–orbit coupling, and no vibration or temperature. Neighbours are listed out to 2.30 Å, or to 1.22 times the nearest one's distance if that is more.", "known_errors": "Against measured intrinsic, I2 and single Shockley faults in 20 semiconductors, the median error was 10% (6 mJ/m²) in r²SCAN, 11% in HSE06, 18% in PBEsol and 29% in LDA. r²SCAN missed by a factor of 1.7 to 4.6 in ZnO, where it was low, and in GaN, InN, BeO, ZnS and ZnSe, where it was high. Other stackings' energies weren't checked. Cells half as long again moved 14 faults' energies by 1.2 mJ/m² (0.5%) on average, and at most by 9 (2.5%). The effect of strain or of carriers hasn't been checked against measurements.", "fault_energy_mJ_per_m2": {"r2SCAN": 140, "HSE06": 153, "PBEsol": 132, "LDA": 137}, "agreement": "The methods agree on the sign. They span 21, or 15% of their mean size.", "band_edges": {"about": "These are one-electron levels of the repeated cell, with no exciton. Each shift is from the perfect crystal's edge, aligned by the atoms' potentials midway between faults, and a narrowing over the gap means that the bands overlap. r²SCAN looked for the edges at the crystal's valleys and along lines of the plane's zone, and the other functionals took its best k-points, which are in the cell's first two reciprocal vectors. A share is a level's within 5 Å of a fault's middle, where 19% of the atoms lie. A level that the fault binds weakly or repels depends on the faults' spacing, and on the field that their steps of potential leave between them. A shift away from the gap comes from the repetition, and a lone fault has none. Against 12 measured falls of an exciton's energy at stacking faults, HSE06's narrowing had a median error of 23% (0.03 eV). It was within 15% for six of seven faults in 4H-SiC and 78% too large for the (4,1) fault, and 31 to 52% too small in GaN, ZnO and GaAs. Other boundaries' levels weren't checked. Cells half as long again moved five narrowings by 0.02 eV (14%) on average, and more than doubled 3C-SiC's, which is polar.", "HSE06": {"perfect_gap_eV": 5.167, "narrowing_eV": 0.085, "last_filled_level": {"shift_eV": 0.023, "share_near_a_fault": 0.2, "k_in_the_plane": [0.0, 0.0]}, "first_empty_level": {"shift_eV": -0.063, "share_near_a_fault": 0.3, "k_in_the_plane": [0.0, 0.0]}}, "r2SCAN": {"perfect_gap_eV": 4.481, "narrowing_eV": 0.085, "last_filled_level": {"shift_eV": 0.024, "share_near_a_fault": 0.21, "k_in_the_plane": [0.0, 0.0]}, "first_empty_level": {"shift_eV": -0.061, "share_near_a_fault": 0.3, "k_in_the_plane": [0.0, 0.0]}}, "TASK": {"perfect_gap_eV": 5.478, "narrowing_eV": 0.108, "last_filled_level": {"shift_eV": 0.032, "share_near_a_fault": 0.21, "k_in_the_plane": [0.0, 0.0]}, "first_empty_level": {"shift_eV": -0.076, "share_near_a_fault": 0.32, "k_in_the_plane": [0.0, 0.0]}}, "agreement_on_the_narrowing": "The methods agree on the sign. They span 0.023, or 25% of their mean size."}, "rise_in_an_electron's_potential_energy_across_the_fault_towards_the_cation_face_eV": {"r2SCAN": -0.367, "HSE06": -0.366, "PBEsol": -0.347, "LDA": -0.355}, "at_the_fault_r2SCAN": {"energy_for_each_cell_of_the_plane_meV": 75.7, "area_of_that_cell_ang2": 8.7, "on_the_coarser_mesh_mJ_per_m2": 140, "expansion_along_the_normal_ang": 0.055, "layers_by_cubic_or_hexagonal_stacking": "hhhhhhhhhhchhhhhhhhhh", "nearest_inequivalent_atoms": [{"element": "N", "height_ang": -3.99, "stacking": "hexagonal", "neighbours_ang": "1 Al at 1.904, 3 Al at 1.913", "bader_charge_e": -2.5}, {"element": "Al", "height_ang": -3.43, "stacking": "hexagonal", "neighbours_ang": "1 N at 1.904, 3 N at 1.913", "bader_charge_e": 2.5}, {"element": "N", "height_ang": -1.53, "stacking": "hexagonal", "neighbours_ang": "1 Al at 1.904, 3 Al at 1.913", "bader_charge_e": -2.49}, {"element": "Al", "height_ang": -0.97, "stacking": "cubic", "neighbours_ang": "3 N at 1.913, 1 N at 1.921", "bader_charge_e": 2.49}, {"element": "N", "height_ang": 0.95, "stacking": "cubic", "neighbours_ang": "4 Al at 1.919", "bader_charge_e": -2.49}, {"element": "Al", "height_ang": 1.53, "stacking": "hexagonal", "neighbours_ang": "1 N at 1.903, 3 N at 1.918", "bader_charge_e": 2.49}, {"element": "N", "height_ang": 3.43, "stacking": "hexagonal", "neighbours_ang": "1 Al at 1.903, 3 Al at 1.913", "bader_charge_e": -2.5}, {"element": "Al", "height_ang": 3.99, "stacking": "hexagonal", "neighbours_ang": "1 N at 1.904, 3 N at 1.913", "bader_charge_e": 2.5}]}, "perfect_crystal_r2SCAN": {"space_group": "P6_3mc (186)", "unstrained_cell_to_which_the_indices_refer": {"a_ang": 3.107, "b_ang": 3.107, "c_ang": 4.979, "alpha": 90.0, "beta": 90.0, "gamma": 120.0}, "bulk_modulus_at_fixed_shape_and_sites_GPa": 211, "unstrained_gap_eV": 4.91, "stress_xx_yy_zz_GPa_tension_positive": [9.0, 9.0, 0.0], "atoms": [{"element": "N", "neighbours_ang": "1 Al at 1.905, 3 Al at 1.912", "bader_charge_e": -2.5}, {"element": "Al", "neighbours_ang": "1 N at 1.905, 3 N at 1.912", "bader_charge_e": 2.5}]}, "structure_r2SCAN": {"space_group": "R3m (160)", "cell_ang": [[3.169, 0.0, 0.0], [1.585, 2.745, 0.0], [-1.585, 0.915, 51.732]], "atoms_ang": ["Al 0.000 0.000 -0.026", "N 1.585 2.745 1.877", "Al 3.169 1.830 2.436", "N 3.169 1.830 4.339", "Al 1.585 2.745 4.897", "N 1.585 2.745 6.801", "Al 3.169 1.830 7.359", "N 3.169 1.830 9.263", "Al 1.585 2.745 9.821", "N 1.585 2.745 11.725", "Al 3.169 1.830 12.283", "N 3.169 1.830 14.186", "Al 1.585 2.745 14.745", "N 1.585 2.745 16.648", "Al 3.169 1.830 17.206", "N 3.169 1.830 19.110", "Al 1.585 2.745 19.668", "N 1.585 2.745 21.572", "Al 3.169 1.830 22.130", "N 3.169 1.830 24.034", "Al 1.585 2.745 24.593", "N 1.585 2.745 26.514", "Al 1.585 0.915 27.089", "N 1.585 0.915 28.992", "Al 1.585 2.745 29.549", "N 1.585 2.745 31.453", "Al 1.585 0.915 32.011", "N 1.585 0.915 33.915", "Al 1.585 2.745 34.473", "N 1.585 2.745 36.377", "Al 1.585 0.915 36.935", "N 1.585 0.915 38.838", "Al 1.585 2.745 39.397", "N 1.585 2.745 41.300", "Al 1.585 0.915 41.858", "N 1.585 0.915 43.762", "Al 1.585 2.745 44.320", "N 1.585 2.745 46.224", "Al 1.585 0.915 46.782", "N 1.585 0.915 48.686", "Al 1.585 2.745 49.244", "N 1.585 2.745 51.147"]}, "run_times": ["r²SCAN relaxation of the perfect crystal, in the DFT code (4 atoms): 10 s on 8 vCPUs (AMD EPYC).", "r²SCAN relaxation of a fault, with single points of it and of the perfect crystal, in the DFT code (42 atoms): 151 s on 16 vCPUs (AMD EPYC).", "HSE06 single points on r²SCAN's structures, in the DFT code (42 atoms): 292 s on 16 vCPUs (AMD EPYC).", "PBEsol search for the perfect crystal's volume, in the DFT code (4 atoms): 4 s on 8 vCPUs (AMD EPYC).", "PBEsol single points on r²SCAN's structures, in the DFT code (42 atoms): 66 s on 16 vCPUs (AMD EPYC).", "LDA search for the perfect crystal's volume, in the DFT code (4 atoms): 4 s on 8 vCPUs (AMD EPYC).", "LDA single points on r²SCAN's structures, in the DFT code (42 atoms): 73 s on 16 vCPUs (AMD EPYC).", "TASK single points on r²SCAN's structures, in the DFT code (42 atoms): 198 s on 16 vCPUs (AMD EPYC 9755)."]}